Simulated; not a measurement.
{"formula": "Ag2Au5Ga", "space_group": "Pbam", "property": "electric field gradients and quadrupole couplings", "method": {"name": "r²SCAN", "program": "dft", "known_error": "These runs use's own PAW data, which differ from the ground state's."}, "notes": ["The gradients are for atoms at rest. Vzz is the tensor's principal value of largest size. A coupling is the size of eQVzz/h, for the isotope's tabulated quadrupole moment Q (Stone, IAEA, INDC(NDS)-0833, 2021). A site's number counts its element's sites in the structure's order.", "Spin–orbit coupling is left out, which can move the gradients at and beside Au. In our tests it moved some heavy elements' by next to nothing, and Bi's in Bi₂Se₃ by over half."], "caution": "Some of these results are doubtful; see the notes after them.", "structure": {"cell": {"a": 5.662, "b": 11.225, "c": 4.353}, "sites": [["Ag", "4g", 0.1832, 0.1432, 0], ["Au", "2b", 0, 0, 0.5], ["Au", "4g", 0.1911, 0.3983, 0], ["Au", "4h", 0.047, 0.7378, 0.5], ["Ga", "2d", 0, 0.5, 0.5]], "relaxed_in": "r²SCAN", "starting_structure": "a calculated one from the Alexandria database"}, "values": {"sites": {"Ag": {"Vzz_1e21_V_per_m2": 1.0, "asymmetry": 0.88}, "Au1": {"Vzz_1e21_V_per_m2": 9.43, "asymmetry": 0.48, "Vzz_axis": "towards a neighbouring Ga", "isotope": "197Au", "quadrupole_coupling_size_MHz": 125, "highest_NQR_line_MHz": 64.7}, "Au2": {"Vzz_1e21_V_per_m2": -5.19, "asymmetry": 0.09, "Vzz_axis": "at 90° to its shortest bond (to Ga)", "isotope": "197Au", "quadrupole_coupling_size_MHz": 68.6, "highest_NQR_line_MHz": 34.4}, "Au3": {"Vzz_1e21_V_per_m2": 5.97, "asymmetry": 0.65, "Vzz_axis": "along its bonds to Au and Ga", "isotope": "197Au", "quadrupole_coupling_size_MHz": 78.9, "highest_NQR_line_MHz": 42.1}, "Ga": {"Vzz_1e21_V_per_m2": 3.3, "asymmetry": 0.16, "isotope": "69Ga", "quadrupole_coupling_size_MHz": 13.6, "highest_NQR_line_MHz": 6.84}}}, "ground_state": {"method": "r²SCAN", "program": "dft", "energy_above_hull_meV_per_atom": 28, "magnetic_order": "none"}, "notes_on_the_results": {"notes": ["At Au1, a coarser mesh of k-points changes the gradient by 10%.", "At Au2, a coarser mesh of k-points changes the gradient by 7%.", "At Au3, a coarser mesh of k-points changes the gradient by 11%.", "By Löwdin's projections in the DFT code, Au1's d orbitals hold 9.75 electrons, and dxy + dx²−y² − (dxz + dyz)/2 − dz² is +0.05, with z along the axis of Vzz; Au2's d orbitals hold 9.73 electrons, and dxy + dx²−y² − (dxz + dyz)/2 − dz² is −0.04, with z along the axis of Vzz; Au3's d orbitals hold 9.75 electrons, and dxy + dx²−y² − (dxz + dyz)/2 − dz² is +0.04, with z along the axis of Vzz. These counts move charge from anions to cations, so they compare only between sites with like neighbours, and to about 0.03 electron. A positive imbalance makes Vzz more positive, but uneven p orbitals, which aren't counted, often outweigh it.", "The gradient at Au1, Au2 and Au3 is less sure than the known error says. Those of linear gold(I) were 11 to 38% too small, and those of square-planar gold(III) up to 1.9 mm/s off, most of all where the measured one is near zero.", "At Ag and Ga, a coarser mesh of k-points may change the gradient by up to a quarter, or by 0.04 × 10²¹ V/m² where it is small.", "Where the asymmetry is near 1, Vzz's sign and axis say little."]}, "run_times": {"this_property": ["r²SCAN single point with electric field gradients (16 atoms, 640 k-points): 2.1 min on 4 vCPUs (Intel Xeon).", "r²SCAN single point with electric field gradients on a coarser k-mesh as a check (16 atoms, 336 k-points): 46 s on 4 vCPUs (Intel Xeon).", "r²SCAN single point (16 atoms, 336 k-points): 40 s on 16 vCPUs (Intel Xeon).", "Together these used 22 vCPU-minutes."]}}